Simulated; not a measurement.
{"formula": "TiPdZn6", "space_group": "Amm2", "property": "orbital make-up of the electronic states", "method": {"name": "r²SCAN, with Löwdin's projections of the states", "program": "our DFT code", "known_error": "In our tests on 61 crystals, our DFT code and VASP agreed within 0.05 eV on a centre and 1 point on a share nine times in ten, but another choice of orbitals often changes a share by 10 to 60% of itself, and typically moves a centre by 0.1 eV, or by 0.3 for an early metal's d and 0.7 for a metal's p."}, "notes": ["Our DFT code projects the states on free atoms' orbitals, made orthogonal by Löwdin's method, and our own script averages over energy, so counts and shares are approximate.", "A shell's centre is the mean energy of the middle 80% of its filled states, over all its element's atoms, and its marks are the means around their 10% and 90% points. Its count includes its share of the bonds, so a formally empty shell has one too.", "In our tests against measurement (in arXiv:1505.05245 and arXiv:2007.11150), r²SCAN put the d states of Zn and Cd 1.6 to 3.2 eV too high.", "Energies are from the Fermi level, and states are counted down to −12 eV, or −17 for Ti 3d and Zn 3d. A shell may have gaps between its marks, so its centre is a mean and needn't be a level. Weight in a distant band can pull a mark far out, and the centre too.", "Densities of states are of both spins, and are converged to about 5%, except beside narrow peaks and in dips. Those at the Fermi level are averaged over about 0.1 eV, so beside a steep edge they take in its tail.", "The remaining notes are on the crystal's structure and ground state.", "r²SCAN can give a metal moments that are too large, or that the real one lacks, and can choose the wrong order."], "caution": "Some of these results are doubtful; see the notes after them.", "values": {"filled_shells": {"Ti 3d": {"electrons_per_atom": 3.4, "centre_eV": -1.47, "lower_mark_eV": -5.2, "upper_mark_eV": -0.2}, "Pd 4d": {"electrons_per_atom": 9.6, "centre_eV": -3.34, "lower_mark_eV": -5.1, "upper_mark_eV": -1.8}, "Zn 3d": {"electrons_per_atom": 10.0, "centre_eV": -7.68, "lower_mark_eV": -8.3, "upper_mark_eV": -7.1}}, "states_at_the_fermi_level_per_eV_per_atom": 0.33, "mean_states_per_eV_per_atom_in_ranges_from_the_fermi_level": {"−1.5 to 0 eV": 0.47, "−0.3 to 0 eV": 0.35, "0 to 0.3 eV": 0.36, "0 to 1.5 eV": 0.42}, "shares_at_the_fermi_level_percent": {"Ti 3d": 49, "Pd 4d": 7, "Zn 3d": 2, "the rest": 41}, "states_at_the_fermi_level_per_eV_per_atom_of_its_element": {"Ti 3d": 1.32, "Pd 4d": 0.2, "Zn 3d": 0.009}}, "structure": {"cell": {"a": 4.232, "b": 5.889, "c": 9.203}, "sites": [["Ti", "2a", 0, 0, 0], ["Pd", "2b", 0.5, 0, 0.2806], ["Zn", "2a", 0, 0, 0.4684], ["Zn", "2b", 0.5, 0, 0.8146], ["Zn", "4d", 0, 0.2245, 0.7321], ["Zn", "4e", 0.5, 0.2289, 0.5462]], "relaxed_in": "r²SCAN", "starting_structure": "a calculated one from the Alexandria database"}, "ground_state": {"method": "r²SCAN", "program": "our DFT code", "energy_above_hull_meV_per_atom": 80, "magnetic_order": "antiferromagnetic"}, "notes_on_the_results": {"notes": ["Within 1.5 eV of the Fermi level the density of states, per eV and atom and averaged over about 0.1 eV, is highest (0.70) at −1.10 eV. It stays above half of that from −1.73 to −0.38 eV, which reaches beyond those 1.5 eV. Within 1.5 eV of the Fermi level it is lowest (0.33) at −0.30 eV.", "The rest of the states lies in shells that aren't named, such as most elements' outer s, or in no orbital, as between the atoms. At the Fermi level it is so large that the named shells are a poor description. Most metals' empty p shells aren't projected on, so their neighbours' counts and shares take in part of that weight.", "The remaining notes are on the crystal's structure and ground state.", "Another structure of this formula, one from Alexandria in space group P4/mmm, lies 70 meV per atom below the crystal."]}, "run_times": {"this_property": ["Our DFT code, r²SCAN single point with density of states (16 atoms, 252 k-points, 1,300-point k-mesh for the density of states, spin-polarised): 3.0 min on 16 vCPUs (Intel Xeon)."]}}